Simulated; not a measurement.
{"formula": "C7H8N2O3", "space_group": "Pnma", "property": "electric field gradients and quadrupole couplings", "method": {"name": "r²SCAN+rVV10", "program": "dft", "known_error": "In our tests on 74 crystals, 83 quadrupole couplings of various elements lay typically 10% from the measured ones, and within 25% four times in five, though small ones can be far off."}, "notes": ["The gradients are for atoms at rest. Vzz is the tensor's principal value of largest size. A coupling is the size of eQVzz/h, for the isotope's tabulated quadrupole moment Q (Stone, IAEA, INDC(NDS)-0833, 2021). A site's number counts its element's sites in the structure's order.", "Our tests had no ²H, and no ¹⁴N in a molecule. Where water or a CH₃, NH₃ or NH₄ group turns, a measured coupling is an average, and can be far smaller."], "caution": "Some of these results are doubtful; see the notes after them.", "structure": {"cell": {"a": 15.892, "b": 6.192, "c": 7.07}, "sites": [["C", "4c", 0.0049, 0.25, 0.0988], ["C", "4c", 0.0138, 0.25, 0.2983], ["C", "4c", 0.2679, 0.25, 0.654], ["C", "4c", 0.3535, 0.25, 0.3805], ["C", "4c", 0.3604, 0.25, 0.1812], ["C", "4c", 0.4252, 0.25, 0.4883], ["C", "4c", 0.4377, 0.25, 0.0963], ["H", "4c", 0.0867, 0.25, 0.5343], ["H", "4c", 0.1423, 0.25, 0.3208], ["H", "4c", 0.2014, 0.25, 0.6887], ["H", "4c", 0.3033, 0.25, 0.097], ["H", "4c", 0.4233, 0.25, 0.6405], ["H", "4c", 0.443, 0.25, 0.9435], ["H", "8d", 0.2026, 0.6051, 0.213], ["O", "4c", 0.0634, 0.25, 0.804], ["O", "4c", 0.148, 0.25, 0.0454], ["O", "4c", 0.2743, 0.25, 0.4524], ["N", "4c", 0.0755, 0.25, 0.9778], ["N", "4c", 0.0873, 0.25, 0.3915]], "relaxed_in": "r²SCAN+rVV10", "starting_structure": "a measured one from the Crystallography Open Database"}, "values": {"sites": {"C1": {"Vzz_1e21_V_per_m2": 2.69, "asymmetry": 0.33}, "C2": {"Vzz_1e21_V_per_m2": 2.68, "asymmetry": 0.83}, "C3": {"Vzz_1e21_V_per_m2": 4.73, "asymmetry": 0.14}, "C4": {"Vzz_1e21_V_per_m2": -3.09, "asymmetry": 0.35}, "C5": {"Vzz_1e21_V_per_m2": 3.1, "asymmetry": 0.24}, "C6": {"Vzz_1e21_V_per_m2": 1.59, "asymmetry": 0.63}, "C7": {"Vzz_1e21_V_per_m2": 1.92, "asymmetry": 0.59}, "H1": {"Vzz_1e21_V_per_m2": 3.5, "asymmetry": 0.19, "isotope": "2H", "quadrupole_coupling_size_MHz": 0.242, "highest_NQR_line_MHz": 0.193}, "H2": {"Vzz_1e21_V_per_m2": 3.56, "asymmetry": 0.13, "isotope": "2H", "quadrupole_coupling_size_MHz": 0.246, "highest_NQR_line_MHz": 0.193}, "H3": {"Vzz_1e21_V_per_m2": 2.74, "asymmetry": 0.1, "isotope": "2H", "quadrupole_coupling_size_MHz": 0.189, "highest_NQR_line_MHz": 0.147}, "H4": {"Vzz_1e21_V_per_m2": 2.8, "asymmetry": 0.06, "isotope": "2H", "quadrupole_coupling_size_MHz": 0.193, "highest_NQR_line_MHz": 0.148}, "H5": {"Vzz_1e21_V_per_m2": 3.0, "asymmetry": 0.07, "isotope": "2H", "quadrupole_coupling_size_MHz": 0.208, "highest_NQR_line_MHz": 0.16}, "H6": {"Vzz_1e21_V_per_m2": 2.89, "asymmetry": 0.09, "isotope": "2H", "quadrupole_coupling_size_MHz": 0.2, "highest_NQR_line_MHz": 0.154}, "H7": {"Vzz_1e21_V_per_m2": 2.68, "asymmetry": 0.07, "isotope": "2H", "quadrupole_coupling_size_MHz": 0.185, "highest_NQR_line_MHz": 0.142}, "O1": {"Vzz_1e21_V_per_m2": -20.3, "asymmetry": 0.99, "isotope": "17O", "quadrupole_coupling_size_MHz": 12.5, "highest_NQR_line_MHz": 3.32}, "O2": {"Vzz_1e21_V_per_m2": -20.9, "asymmetry": 0.94, "isotope": "17O", "quadrupole_coupling_size_MHz": 12.9, "highest_NQR_line_MHz": 3.45}, "O3": {"Vzz_1e21_V_per_m2": 17.0, "asymmetry": 0.77, "isotope": "17O", "quadrupole_coupling_size_MHz": 10.5, "highest_NQR_line_MHz": 2.89}, "N1": {"Vzz_1e21_V_per_m2": 2.21, "asymmetry": 0.65, "Vzz_axis": "at 29° to its shortest bond (to O)", "isotope": "14N", "quadrupole_coupling_size_MHz": 1.09, "highest_NQR_line_MHz": 0.996}, "N2": {"Vzz_1e21_V_per_m2": -6.77, "asymmetry": 0.45, "Vzz_axis": "along b", "isotope": "14N", "quadrupole_coupling_size_MHz": 3.35, "highest_NQR_line_MHz": 2.89}}}, "ground_state": {"method": "r²SCAN+rVV10", "program": "dft", "energy_above_hull_meV_per_atom": 372, "magnetic_order": "none"}, "notes_on_the_results": {"notes": ["By Löwdin's projections, N1's p orbital along the axis of Vzz holds 0.96 electrons, and the two across it 1.16 each on average; N2's p orbital along the axis of Vzz holds 1.64 electrons, and the two across it 1.29 each on average. These counts move charge from anions to cations, so they compare only between sites with like neighbours, and to about 0.03 electron. In our tests such counts followed large changes of a gradient, but not always those of about 10%.", "Where the asymmetry is near 1, Vzz's sign and axis say little.", "The remaining notes are on the crystal's structure and ground state.", "In our tests on crystals of molecules, so narrow a gap in r²SCAN+rVV10 was typically 25 to 40% narrower than HSE06's, which may itself be too narrow."]}, "run_times": {"this_property": ["r²SCAN+rVV10 single point with electric field gradients (80 atoms, 60 k-points): 14 s on 16 vCPUs (AMD EPYC).", "r²SCAN+rVV10 single point (80 atoms, 60 k-points): 56 s on 16 vCPUs (Intel Xeon).", "Together these used 19 vCPU-minutes."]}}